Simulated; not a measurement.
{"formula": "C2H14N2O6P2", "space_group": "P2_1/c", "property": "Bader charges", "method": {"name": "r²SCAN+rVV10, with Bader's analysis of the density", "program": "our DFT code", "known_error": "In our tests on over 100 crystals, our DFT code's and VASP's mean charges of an element differed by 0.01 e in the median, and by about 0.3 e at most, in perchlorates, where our DFT code's match a calculation with all the electrons."}, "notes": ["Sites are numbered by element in the order of the structure's list, and are given only where an element's atoms differ by 0.05 e or more.", "A Bader charge is not an oxidation state: in a salt it's usually smaller, and in an alloy it also counts how the atoms share the space.", "Our own script averages the atoms' charges, and gives any maximum of the density on a bond between two like atoms of a non-metal or metalloid to those atoms.", "The remaining notes are on the crystal's structure and ground state.", "In a crystal of molecules, the gap in r²SCAN+rVV10 was typically 35 to 45% narrower than by G₀W₀ in our tests."], "values": {"mean_charges_e": {"C": 0.31, "H": 0.25, "P": 3.66, "O": -1.52, "N": -1.19}, "charges_of_unlike_sites_e": {"H1": 0.51, "H2": 0.07, "H3": 0.52, "H4": 0.51, "H5": 0.09, "H6": 0.67, "H7": -0.59, "O1": -1.54, "O2": -1.48, "O3": -1.54}, "mean_basin_volumes_Å3": {"C": 8.1, "H": 4.4, "P": 3.8, "O": 18.2, "N": 12.9}}, "structure": {"cell": {"a": 4.62, "b": 15.582, "c": 6.37, "beta": 102.94}, "sites": [["C", "4e", 0.0344, 0.0254, 0.1043], ["H", "4e", 0.0597, 0.1536, 0.1954], ["H", "4e", 0.1253, 0.5106, 0.2979], ["H", "4e", 0.1675, 0.134, 0.9614], ["H", "4e", 0.1991, 0.6323, 0.533], ["H", "4e", 0.2575, 0.0116, 0.198], ["H", "4e", 0.1895, 0.6476, 0.0272], ["H", "4e", 0.4416, 0.7547, 0.8627], ["P", "4e", 0.4164, 0.1746, 0.5997], ["O", "4e", 0.1059, 0.1888, 0.4647], ["O", "4e", 0.3995, 0.6248, 0.0426], ["O", "4e", 0.4375, 0.1307, 0.8137], ["N", "4e", 0.0149, 0.1183, 0.0537]], "relaxed_in": "r²SCAN+rVV10", "starting_structure": "a measured one from the Crystallography Open Database"}, "ground_state": {"method": "r²SCAN+rVV10", "program": "our DFT code", "energy_above_hull_meV_per_atom": 87, "magnetic_order": "none"}, "notes_on_the_results": {"notes": ["The remaining notes are on the crystal's structure and ground state.", "Its volume ends 6% smaller than in the measured structure from which it began. The calculation leaves out thermal and zero-point expansion."]}, "run_times": {"this_property": ["Our DFT code, r²SCAN+rVV10 single point with Bader charges (52 atoms, 96 k-points): 27 s on 16 vCPUs (Intel Xeon)."]}}